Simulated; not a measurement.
{"formula": "SrAg8In3", "space_group": "R3m", "property": "Bader charges", "method": {"name": "r²SCAN, with Bader's analysis of the density", "program": "our DFT code", "known_error": "In our tests on over 100 crystals, our DFT code's and VASP's mean charges of an element differed by 0.01 e in the median, and by about 0.3 e at most, in perchlorates, where our DFT code's match a calculation with all the electrons."}, "notes": ["Sites are numbered by element in the order of the structure's list, and are given only where an element's atoms differ by 0.05 e or more.", "A Bader charge is not an oxidation state: in a salt it's usually smaller, and in an alloy it also counts how the atoms share the space.", "Our own script averages the atoms' charges, and gives any maximum of the density on a bond between two like atoms of a non-metal or metalloid to those atoms.", "Electrons between the atoms, as in an electride, count as an atom's unless the density has a maximum there."], "values": {"mean_charges_e": {"Sr": 1.37, "Ag": -0.24, "In": 0.18}, "charges_of_unlike_sites_e": {"Ag1": -0.15, "Ag2": -0.33, "Ag3": -0.22, "Ag4": -0.25, "In1": 0.05, "In2": 0.3, "In3": 0.19}, "mean_basin_volumes_Å3": {"Sr": 18.4, "Ag": 19.9, "In": 24.0}}, "structure": {"cell": {"a": 5.565, "c": 27.958}, "sites": [["Sr", "3a", 0, 0, 0], ["Ag", "3a", 0, 0, 0.1872], ["Ag", "3a", 0, 0, 0.6873], ["Ag", "9b", 0.1657, 0.8343, 0.7721], ["Ag", "9b", 0.1676, 0.8324, 0.2684], ["In", "3a", 0, 0, 0.385], ["In", "3a", 0, 0, 0.501], ["In", "3a", 0, 0, 0.8719]], "relaxed_in": "r²SCAN", "starting_structure": "a calculated one from the Alexandria database"}, "ground_state": {"method": "r²SCAN", "program": "our DFT code", "energy_above_hull_meV_per_atom": 90, "magnetic_order": "none"}, "run_times": {"this_property": ["Our DFT code, r²SCAN single point with Bader charges (12 atoms, 392 k-points): 91 s on 4 vCPUs (Intel Xeon)."]}}